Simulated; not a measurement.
{"formula": "Zr6Nb2O17", "space_group": "C2", "property": "a calculation that gave no result", "of": {"calculation": "a search for hops in a learned potential", "settings": {"ion": "O", "by": "vacancy"}}, "method": {"name": "a search for hops in a learned potential, for the crystal as relaxed in r²SCAN", "program": "UPET 0.3.1, and the DFT code"}, "notes": ["The remaining notes are on the crystal's structure and ground state.", "In a wide-gap oxide of Ti, V, Nb, Ta, Mo or W, the gap in r²SCAN is typically 0 to 15% below the measured edge of absorption, by our tests."], "structure": {"cell": {"a": 41.522, "b": 5.25, "c": 4.98, "beta": 95.91}, "sites": [["Zr", "2a", 0, 0.0031, 0], ["Zr", "2b", 0, 0.5, 0.5], ["Zr", "4c", 0.0648, 0.1277, 0.5385], ["Zr", "4c", 0.1271, 0.1965, 0.1274], ["Zr", "4c", 0.1275, 0.6921, 0.6042], ["Zr", "4c", 0.1903, 0.619, 0.19], ["Zr", "4c", 0.2484, 0.6994, 0.7353], ["Nb", "4c", 0.0653, 0.6298, 0.0794], ["Nb", "4c", 0.1877, 0.123, 0.652], ["O", "4c", 0.0233, 0.1755, 0.714], ["O", "4c", 0.0261, 0.6708, 0.8329], ["O", "4c", 0.0355, 0.3503, 0.2539], ["O", "4c", 0.0353, 0.8379, 0.3024], ["O", "4c", 0.083, 0.3192, 0.8979], ["O", "4c", 0.0843, 0.8054, 0.782], ["O", "4c", 0.0955, 0.4299, 0.3828], ["O", "4c", 0.0953, 0.9146, 0.2876], ["O", "4c", 0.1412, 0.0484, 0.7807], ["O", "4c", 0.1426, 0.5429, 0.9688], ["O", "4c", 0.1583, 0.3898, 0.4426], ["O", "4c", 0.1586, 0.8987, 0.3482], ["O", "4c", 0.1957, 0.257, 0.0025], ["O", "4c", 0.1969, 0.787, 0.8265], ["O", "4c", 0.2178, 0.3982, 0.5193], ["O", "4c", 0.2192, 0.9241, 0.4155], ["O", "4c", 0.244, 0.5597, 0.1065]], "relaxed_in": "r²SCAN", "starting_structure": "a calculated one from the Materials Project"}, "ground_state": {"method": "r²SCAN", "program": "dft", "energy_above_hull_meV_per_atom": 20, "magnetic_order": "none"}, "notes_on_the_results": {"notes": ["No barrier is given for O by vacancies, since the search in the learned potential failed to reach the saddle of a hop that may decide the barrier, and a second search, in PET-OMat, gave no sound path either. So DFT had no sound path to calculate. The search ran in the learned potential PET-MAD, in a supercell of 100 atoms that repeats every 7.2 Å, with the crystal's lattice held. The vacancy and its saddles were then relaxed again in a cell of 300 atoms (10.5 Å), whose energies are given. The potential has no notion of charge. In PET-MAD the perfect supercell is slightly unstable: relaxed from small random shifts, its atoms end up to 0.36 Å from their sites, and its energy falls by 0.7 meV per atom, or 0.07 eV in all. The hops are those of the distorted supercell, with one of each kind standing for the rest. The vacancy is lowest at O6. It is 0.02 eV higher at O5, 0.10 eV higher at O4, 0.10 eV higher at O8 and 0.11 eV higher at O3. A plain vacancy at O10 or O9 isn't stable. Energies are counted from the vacancy's lowest form. The vacancy's lowest hops are one from O6 to O5, of 2.62 Å, with its saddle at 0.37 eV; one from O4 to O2, of 2.49 Å, at 0.42 eV (0.71 in the smaller cell); one from O4 to O3, of 2.57 Å in the bc plane, at 0.46 eV (0.68 in the smaller cell); one from O6 to O5, of 2.76 Å, at 0.52 eV (0.73 in the smaller cell); one from O4 to O3, of 2.70 Å in the bc plane, at 0.72 eV. Of 120 candidate hops, 38 were followed to a saddle, and 7 of those proved to be several hops in a row. The search dropped 8 of the 120 beforehand, for lying over about 8 eV halfway or for sliding to another resting place. As the potential relaxes them, without DFT, the hops that it followed to a saddle cross the crystal along b at 0.52 eV, which fails a check and may be far off. That figure doesn't count as a value. Halfway along, and roughly relaxed by the potential in the smaller cell, 3 hops whose saddles weren't reached lie at 0.35 eV, 0.49 eV and 0.73 eV. The search broke down there, so that is no result. The search was then repeated with PET-OMat as the potential. As the potential relaxes them, without DFT, the hops that it followed to a saddle cross the crystal along c at 0.48 eV, which fails a check and may be far off. That figure doesn't count as a value. Halfway along, and roughly relaxed by the potential in the smaller cell, 2 hops whose saddles weren't reached lie at 0.31 eV and 0.63 eV. The search broke down there, so that is no result. Every barrier, place, length and energy here, but the perfect crystal's, comes from structures that the learned potential relaxed and DFT didn't. Fixed settings of the search for hops, unless a run says otherwise: BFGS relaxes the defect's forms to 0.015 eV/Å or for 150 steps, whichever comes first. Each hop is first relaxed halfway along, in up to 5 of the roomiest ways past the atoms in between. Only hops that may bear on a barrier, and a few more, get a band, by one of those ways. Another way gets one only if its middle lies below that band's top, so a lower way can be missed. A band starts with 5 to 9 images between its ends, and has springs of 1 eV/Å² and the improved tangent. FIRE moves it to 0.3 eV/Å or for 25 steps, and then, with its top image climbing and looser limits for the others, to 0.04 eV/Å or for 80 steps. A band that passes a resting place is split there. A top image that hasn't settled is then moved on its own, by BFGS. A hop is given up if its ends relax to other places, if over 0.12 eV/Å is left on its top image, or if an atom jumps over 2.2 Å between images. In a larger cell BFGS relaxes each form and saddle to 0.01 eV/Å or for 110 steps, with a saddle kept from moving along its unstable mode, or along its band if none is found. It counts as lost there if its fastest atom's distance to one of its 4 nearest neighbours changes by over 0.3 Å. Any band still running 120 minutes into the search is stopped, and so is any relaxation at 180 minutes. Fixed settings of the denser bands in PET-MAD: up to 12 hops that still have no saddle, and may decide the easiest path or the barrier that was asked for, get such bands from two starts, and keep the lower. Those have 7 to 35 images between their ends, whatever number the run has set, and springs of 5 eV/Å². FIRE moves them whole for up to 250 steps, and only then do their top images climb, by BFGS. They are given up 220 minutes into the search, and in this potential the search's other two limits on time are 180 minutes longer than usual. Within one search, any second potential only recalculates the energies, with no atom moved, and its figures aren't given here."]}, "run_times": {"this_calculation": ["The learned potential PET-MAD, relaxations and nudged elastic bands for a vacancy's hops, then single points of the smaller cell in PET-OMat (99 atoms, at least 38 paths, minima and saddles relaxed again with 299 atoms): 1.9 h on 16 vCPUs (Intel Xeon).", "The learned potential PET-OMat, relaxations and nudged elastic bands for a vacancy's hops, then single points of the smaller cell in PET-MAD (99 atoms, at least 30 paths, minima and saddles relaxed again with 299 atoms): 1.7 h on 16 vCPUs (AMD EPYC).", "Together these used 58 vCPU-hours."]}}